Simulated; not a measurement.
{"formula": "ScTaO4", "space_group": "P2_1/c", "property": "Seebeck coefficient against doping and temperature", "of": {"carriers": "holes"}, "method": {"name": "Boltzmann equation at a constant relaxation time, on r²SCAN's bands with spin–orbit coupling", "program": "The DFT code and BoltzTraP2 26.3.1", "known_error": "In our only tests with gaps over 1 eV in r²SCAN, on three oxides and TiCoSb, whose gaps reach 2.2 eV, it fell short of all 14 measured coefficients, typically by a third."}, "notes": ["BoltzTraP2 interpolated the bands from 368 k-points that symmetry leaves distinct, and misses further points near the edges by about 1 meV.", "Each mass is that of one parabolic band with as many holes and the same conductivity or Seebeck coefficient.", "The values without an axis are for grains of all orientations side by side. In so low a symmetry the axes are the conductivity's principal ones, which are found anew at each doping and temperature.", "While one sign of carrier conducts, the coefficient depends on how the relaxation time changes with energy, and not on its length. The second set of values has scattering in proportion to the density of states, which in doped crystals missed measurements by more, nearly always falling short, and sometimes had the wrong sign.", "Doping only moves the Fermi level in the static crystal's bands, which is crude at 10²¹ per cm³. Phonon drag and polarons are left out, and whether the crystal can be so doped or so heated isn't calculated.", "The remaining notes are on the crystal's structure and ground state.", "In a wide-gap oxide of Ti, V, Nb, Ta, Mo or W, the gap in r²SCAN is typically 0 to 15% below the measured edge of absorption, by our tests."], "caution": "Some of these results are doubtful; see the notes after them.", "values": {"net_doping_per_cm3": [1e+18, 1e+19, 1e+20, 1e+21], "seebeck_coefficient_microvolt_per_K": {"300 K": [605, 408, 215, 67], "600 K": [693, 494, 299, 125], "900 K": [750, 552, 355, 173]}, "seebeck_coefficient_with_scattering_by_density_of_states_microvolt_per_K": {"300 K": [561, 364, 176, 39], "600 K": [643, 445, 250, 76], "900 K": [689, 491, 294, 108]}, "seebeck_coefficient_by_axis_microvolt_per_K": {"best conducting": {"300 K": [604, 407, 214, 67], "600 K": [691, 493, 297, 121], "900 K": [742, 544, 347, 191]}, "second": {"300 K": [604, 406, 214, 67], "600 K": [695, 497, 302, 134], "900 K": [762, 564, 368, 162]}, "third": {"300 K": [608, 410, 217, 66], "600 K": [692, 494, 298, 119], "900 K": [743, 545, 348, 164]}}, "conductivity_over_relaxation_time_1e18_per_ohm_m_s": {"300 K": [0.012, 0.12, 1.2, 12], "600 K": [0.012, 0.12, 1.2, 11], "900 K": [0.011, 0.11, 1.1, 10]}, "conductivity_over_relaxation_time_by_axis_1e18_per_ohm_m_s": {"best conducting": {"300 K": [0.014, 0.14, 1.4, 14], "600 K": [0.014, 0.14, 1.4, 13], "900 K": [0.012, 0.12, 1.2, 12]}, "second": {"300 K": [0.013, 0.13, 1.3, 12], "600 K": [0.012, 0.12, 1.2, 12], "900 K": [0.012, 0.12, 1.2, 12]}, "third": {"300 K": [0.0096, 0.096, 0.97, 9.6], "600 K": [0.0095, 0.095, 0.95, 9.0], "900 K": [0.0088, 0.088, 0.87, 8.1]}}, "fermi_level_below_the_valence_band_top_eV": {"300 K": [-0.12, -0.06, 0.01, 0.15], "600 K": [-0.29, -0.17, -0.04, 0.13], "900 K": [-0.48, -0.3, -0.12, 0.1]}, "conductivity_mass_in_electron_masses": {"300 K": [2.3, 2.3, 2.3, 2.4], "600 K": [2.4, 2.4, 2.4, 2.5], "900 K": [2.5, 2.5, 2.5, 2.7]}, "seebeck_mass_in_electron_masses": {"300 K": [2.4, 2.4, 2.4, 2.3], "600 K": [2.3, 2.3, 2.3, 2.4], "900 K": [2.4, 2.4, 2.4, 2.5]}, "highest_power_factor_over_relaxation_time_1e10_W_per_m_K2_s": {"300 K": 6.5, "600 K": 18, "900 K": 31}, "doping_at_that_power_factor_per_cm3": {"300 K": 3e+20, "600 K": 9e+20, "900 K": 1e+21}, "seebeck_coefficient_at_that_power_factor_microvolt_per_K": {"300 K": 138, "600 K": 130, "900 K": 173}, "gap_of_these_bands_eV": 3.14}, "structure": {"cell": {"a": 5.706, "b": 4.775, "c": 5.677, "beta": 112.93}, "sites": [["Sc", "2a", 0, 0, 0], ["Ta", "2d", 0.5, 0, 0.5], ["O", "4e", 0.1681, 0.1828, 0.3642], ["O", "4e", 0.3626, 0.707, 0.6682]], "relaxed_in": "r²SCAN", "starting_structure": "a calculated one from the Alexandria database"}, "ground_state": {"method": "r²SCAN", "program": "dft", "energy_above_hull_meV_per_atom": 27, "magnetic_order": "none"}, "notes_on_the_results": {"notes": ["The bands have a gap of 3.14 eV, against a gap of 3.16 eV without spin–orbit coupling.", "Within 0.3 eV of their top, the valence bands have maxima at Γ (one valley) and at Γ (one valley, 0.26 eV lower).", "The highest power factor is sought among the dopings of 10¹⁷ to 10²¹ per cm³ that give the coefficient the carriers' own sign, and leave the Fermi level within 0.5 eV of the gap. At 900 K it is still rising at one of those limits.", "The remaining notes are on the crystal's structure and ground state.", "The crystal lies 27 meV per atom above another structure of this formula, one from the Materials Project in space group P2/c."]}, "run_times": {"this_property": ["r²SCAN+SOC single point with band energies, 3 runs (12 atoms, 64 k-points): from 13 s (bands at 86 k-points) to 26 s (bands at 188 k-points) on 16 vCPUs (AMD EPYC), summing to 63 s.", "BoltzTraP2, band interpolation and Boltzmann transport (12 atoms, 10 bands, 368 irreducible k-points): 10 s on 4 vCPUs (AMD EPYC).", "BoltzTraP2, band interpolation and search for valleys (12 atoms, 10 bands, 368 irreducible k-points): 5 s on 4 vCPUs (AMD EPYC).", "Together these used 18 vCPU-minutes."]}}